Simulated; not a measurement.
{"formula": "Co2PdTe4", "space_group": "Fd-3m", "property": "electric field gradients and quadrupole couplings", "method": {"name": "r²SCAN", "program": "dft", "known_error": "In our tests on 74 crystals, 83 quadrupole couplings of various elements lay typically 10% from the measured ones, and within 25% four times in five, though small ones can be far off."}, "notes": ["The gradients are for atoms at rest. Vzz is the tensor's principal value of largest size. A coupling is the size of eQVzz/h, for the isotope's tabulated quadrupole moment Q (Stone, IAEA, INDC(NDS)-0833, 2021).", "Spin–orbit coupling is left out, which can move the gradients at and beside Te. In our tests it moved some heavy elements' by next to nothing, and Bi's in Bi₂Se₃ by over half."], "caution": "Some of these results are doubtful; see the notes after them.", "values": {"sites": {"Co": {"Vzz_1e21_V_per_m2": -0.96, "asymmetry": 0.0, "Vzz_axis": "along ⟨111⟩", "isotope": "59Co", "quadrupole_coupling_size_MHz": 9.75, "highest_NQR_line_MHz": 2.09}, "Pd": {"Vzz_1e21_V_per_m2": 0.0}, "Te": {"Vzz_1e21_V_per_m2": 5.8, "asymmetry": 0.0}}}, "structure": {"origin_choice": 2, "cell": {"a": 10.772}, "sites": [["Co", "16c", 0, 0, 0], ["Pd", "8b", 0.375, 0.375, 0.375], ["Te", "32e", 0.236, 0.236, 0.236]], "relaxed_in": "r²SCAN", "starting_structure": "a calculated one from the Alexandria database"}, "ground_state": {"method": "r²SCAN", "program": "dft", "energy_above_hull_meV_per_atom": 0, "magnetic_order": "none"}, "notes_on_the_results": {"notes": ["Among the atoms of Co, Vzz lies along 4 different directions.", "By Löwdin's projections, Co's d orbitals hold 8.00 electrons, and dxy + dx²−y² − (dxz + dyz)/2 − dz² is −0.01, with z along the axis of Vzz. These counts move charge from anions to cations, so they compare only between sites with like neighbours, and to about 0.03 electron. A positive imbalance makes Vzz more positive, but uneven p orbitals, which aren't counted, often outweigh it.", "At Te, a coarser mesh of k-points may change the gradient by up to a quarter, or by 0.04 × 10²¹ V/m² where it is small."]}, "run_times": {"this_property": ["r²SCAN single point with electric field gradients, 2 runs (14 atoms): 15 s (7×7×7 k-mesh) and 20 s (9×9×9 k-mesh) on 4 vCPUs (AMD EPYC).", "r²SCAN single point (14 atoms, 7×7×7 k-mesh): 19 s on 4 vCPUs (AMD EPYC).", "Together these used 3.6 vCPU-minutes."]}}